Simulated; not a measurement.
{"formula": "ScAgGa4", "space_group": "Immm", "property": "optical response and colour of a metal", "method": {"name": "r²SCAN", "program": "dft", "known_error": "In our tests on 21 metals, its reflectance near 633 nm missed the measured one by 4 percentage points in the median, but by 19 to 28 in copper, TiN and AuAl₂, and in an earlier test by 38 in VN."}, "notes": ["The spectrum is that of independent particles, without local fields or spin–orbit coupling. The free electrons' damping isn't calculated, but taken as 0.1 eV. The transitions between bands are smeared by 0.1 eV, and their lifetimes, which would smooth peaks and dips, are left out.", "A reflectance is a flat surface's at normal incidence, and the colour is that of its mirror reflection in daylight. They and ε are means over polarisations. The film is free-standing and has that mean ε, and the sunlight is AM1.5G. The sphere is far smaller than the wavelength, and a value for a range is a mean over photon energy.", "The lowest plasmon is taken as the first energy at which ε₁ rises through zero with an ε₂ under 2, or under 5 if that zero is sharp. The strongest peak of energy loss can lie far higher. Over 8 eV ε₁ often grazes zero, so the plasmon can be many eV wide, and another zero could have counted. Its energy hasn't been tested against measurement."], "values": {"unscreened_plasma_energy_of_free_electrons_eV": 5.75, "least_unscreened_plasma_energy_over_polarisations_eV": 4.78, "polarisation_of_plasmon_and_onset": "along c", "lowest_plasmon_eV": 13.79, "interband_onset_eV": null, "reflectance_percent": {"450 nm": 65, "550 nm": 66, "633 nm": 64, "650 nm": 65}, "permittivity_at_633_nm": {"ε1": -8.0, "ε2": 29}, "interband_ε2": {"0.5 eV": 57, "0.75 eV": 57, "1 eV": 39, "1.25 eV": 41, "1.5 eV": 37, "2 eV": 28, "3 eV": 18, "5 eV": 6.4}, "plasmonic_quality_−ε1/ε2_at_633_nm": 0.28, "colour_CIELAB": {"L*": 84, "a*": -1, "b*": 0, "C*": 1}, "sunlight_absorbed_by_an_opaque_piece_percent": 32, "daylight_through_a_10_nm_film_percent": 15, "width_of_hyperbolic_range_eV": 0.0, "absorption_of_a_small_sphere_in_water_um2_per_um3": {"400 to 700 nm": 10, "700 to 1350 nm": 3.7}, "mean_interband_ε2_from_800_to_2500_nm": 46}, "structure": {"cell": {"a": 4.185, "b": 6.015, "c": 8.327}, "sites": [["Sc", "2a", 0, 0, 0], ["Ag", "2d", 0.5, 0, 0.5], ["Ga", "8l", 0, 0.2545, 0.3348]], "relaxed_in": "r²SCAN", "starting_structure": "a calculated one from the Alexandria database"}, "ground_state": {"method": "r²SCAN", "program": "dft", "energy_above_hull_meV_per_atom": 84, "magnetic_order": "none"}, "notes_on_the_results": {"notes": ["The free electrons' plasma energy is 5.75 eV (5.9 along a, 4.8 along b and 6.4 along c). The plasmon is given for light polarised along c, where the crystal conducts best. With the transitions between bands, the lowest plasmon lies at 13.79 eV, where that polarisation's ε₁ rises through zero and ε₂, with the free electrons' part, is 0.30.", "For light polarised along c, the ε₂ of the transitions between bands is already over 1 at 0.3 eV, the lowest energy that is looked at, so no onset is given. A clear window, in which it stays under 1 just above the plasmon, is looked for only where the plasmon lies under 5 eV.", "At 633 nm, by axis, ε is −1.4 + 29i along a, −16 + 33i along b and −6.2 + 25i along c. Depending on the polarisation, it reflects 60% along a, 71% along b and 62% along c, a contrast of 11 points.", "The absorption of a small sphere of it in water has no strong, clear peak between 0.5 and 5 eV, but rises to 78 μm² per μm³ by 5 eV. The sphere's plasmon needs ε₁ near −3.5 and a small ε₂.", "From 1.28 eV to 1.85 eV, ε₁ is negative for one polarisation and positive for another, and that is the widest of several such stretches. But to count as hyperbolic it has to be larger in size than ε₂ in both, and no such range is 0.05 eV wide. Within that stretch it comes nearest at 1.48 eV, where ε is 5.6 + 29i along a, −9.5 + 46i along b and −12 + 39i along c."]}, "run_times": {"this_property": ["r²SCAN single point with independent-particle optics (6 atoms, 576 k-points, 288-point k-mesh for the optics, 80 bands, k·p interpolation between the k-points): 68 s on 4 vCPUs (AMD EPYC)."]}}